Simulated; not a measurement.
{"formula": "Li6Bi2O7", "space_group": "P2_1/c", "property": "band gap", "method": {"name": "HSE06, without phonons or spin–orbit coupling, but for the values that name the coupling", "program": "dft", "known_error": "In our tests HSE06 closed several narrow gaps, of up to 0.3 eV, and an optical one of 0.75 eV. A zero can also be false where the real crystal has a lower symmetry."}, "notes": ["The calculation keeps the crystal's symmetry, so it could miss a gap that needs orbitals or charges to order, or atoms to pair."], "caution": "The crystal's structure or ground state is in some doubt; see the notes after the results.", "structure": {"cell": {"a": 5.538, "b": 6.214, "c": 10.719, "beta": 109.55}, "sites": [["Li", "4e", 0.2754, 0.2422, 0.1343], ["Li", "4e", 0.3148, 0.7141, 0.646], ["Li", "4e", 0.351, 0.5086, 0.8811], ["Bi", "4e", 0.2262, 0.5146, 0.3653], ["O", "2a", 0, 0, 0], ["O", "4e", 0.0358, 0.6821, 0.7865], ["O", "4e", 0.4718, 0.5209, 0.2471], ["O", "4e", 0.4753, 0.2475, 0.9909]], "relaxed_in": "r²SCAN", "starting_structure": "a calculated one from the Materials Project"}, "values": {"band_gap_eV": 0.0, "band_gap_with_spin_orbit_eV": 0.0}, "ground_state": {"method": "r²SCAN", "program": "dft", "energy_above_hull_meV_per_atom": 44, "band_gap_eV": 0.0, "band_gap_with_spin_orbit_eV": 0.0, "magnetic_order": "none"}, "notes_on_the_results": {"notes": ["The valence and conduction bands overlap, by at least 0.10 eV.", "When HSE06 is made self-consistent with spin–orbit coupling, any gap is still under 0.05 eV.", "The remaining notes are on the crystal's structure and ground state.", "The ground state's bands, in r²SCAN, touch or overlap only slightly, and that functional can close a real gap."]}, "run_times": {"this_property": ["HSE06 single point with band energies (30 atoms, 60 k-points, bands at 6 k-points): 34 s on 32 vCPUs (AMD EPYC).", "HSE06+SOC single point with band energies (30 atoms, 60 k-points, bands at 2 k-points): 14 min on 16 vCPUs (Intel Xeon).", "Together these used 4.0 vCPU-hours."]}}